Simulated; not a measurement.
{"formula": "MgO", "space_group": "Fm-3m", "property": "point defect", "of": {"defect": "Co on Mg's site"}, "method": {"name": "r²SCAN supercell at one k-point, searched from several starting structures in PBEsol, corrected for its size, and set against HSE06's band edges, with the energies of the states that are stable or nearly so from a larger supercell of 160 atoms", "program": "VASP 6.6.1, with our DFT code for the band edges and the permittivity, and pydefect 0.10.1 for the correction", "known_error": "Twenty-nine levels of Ti to Cu, nearly all in tetrahedral semiconductors, were 0.2 eV from measured ones on average, but both in gaps of over 3.5 eV were 0.8 too high; formation energies were 0.5 eV off for Schottky and Frenkel pairs, nearly all in halides, and a like calculation of neutral oxygen vacancies was 0.8 eV off; those tests had no larger supercell. This method failed a later check on 3d metals on a host atom's site, though it would have passed without the cases in Ge. It missed 8 of 35 measured levels, and we allowed at most a fifth. With each missed one put at a band edge, it was off by 19% of the gap on average, and a guess of mid-gap by 23%. That leaves out 10 more, which it hadn't been run for. Of the 19 in hosts other than Ge it missed 1, and was off by 10%, against that guess's 24%."}, "notes": ["Where Co has a partly filled d or f shell, its levels are less sure, since r²SCAN misplaces such a shell.", "The remaining notes are on the crystal's structure and ground state.", "The gap in r²SCAN is typically 20 to 30% too narrow, by our tests."], "caution": "Some of these results are doubtful; see the notes after them.", "structure": {"cell": {"a": 4.204}, "sites": [["Mg", "4a", 0, 0, 0], ["O", "4b", 0.5, 0.5, 0.5]], "relaxed_in": "r²SCAN", "starting_structure": "a measured one from the Crystallography Open Database"}, "values": {"host_band_gap_eV": 6.54, "stable_charges": [2, 1, 0, -1], "transition_levels": [{"charges": "+2/+1", "above_valence_band_eV": 0.82, "below_conduction_band_eV": 5.72}, {"charges": "+1/0", "above_valence_band_eV": 2.41, "below_conduction_band_eV": 4.13}, {"charges": "0/-1", "above_valence_band_eV": 4.91, "below_conduction_band_eV": 1.63}], "formation_energy_with_fermi_level_at_valence_band_top_eV": {"+3": -2.45, "+2": -2.95, "+1": -2.13, "0": 0.28, "-1": 5.19}, "formation_energy_with_fermi_level_in_mid_gap_eV": 0.28, "growth_for_these_energies": {"favours_the_defect": "most", "chemical_potentials_from_elements_at_0_K_eV": {"Co": 0.0, "Mg": -3.56}, "in_equilibrium_with": ["elemental Co", "solid Co₃O₄ from the Materials Project"]}, "unpaired_electrons": {"+2": 1, "+1": 0, "0": 3, "-1": 2}, "capture_of_a_carrier": {"charge_before": -1, "captures": "hole", "zero_phonon_line_eV": 4.91, "relaxation_energy_eV": 1.27, "mean_phonon_energy_meV": 73, "huang_rhys_factor": 17.3, "classical_barrier_to_nonradiative_capture_eV": 2.61, "emission_peak_if_radiative_eV": 3.64, "emission_width_at_300_K_eV": 0.76}}, "ground_state": {"method": "r²SCAN", "program": "our DFT code", "energy_above_hull_meV_per_atom": 0, "magnetic_order": "none"}, "notes_on_the_results": {"notes": ["Charges from +3 to −1 were calculated, in a supercell of 78 atoms whose images lie 9.9 Å apart. There, at one mean-value k-point, away from Γ, VASP relaxed 23 defect structures with PBEsol, and then, with r²SCAN, the best at each charge that the defect held. A relaxation stops, often at its first step in the second functional, once it is predicted to gain under 4 meV more in the first or 8 meV in the second, and that gain is counted. One that runs out of steps may have up to 50 meV left. The size correction (after Kumagai and Oba) uses a static permittivity of 9.8.", "Aligned by the mean electrostatic potential, HSE06's valence-band top lies 0.84 eV below r²SCAN's, and its conduction-band bottom 0.04 eV above r²SCAN's, whose gap is 5.66 eV with the supercell's settings. Unless it is said below, a deep level stays put while those edges move, so its depth changes by that edge's shift.", "With r²SCAN, VASP also relaxed the states that are stable or nearly so in a larger supercell, of 160 atoms whose images lie 12.6 Å apart, and corrected them likewise. That changed their energies by −0.13 eV at +2, −0.02 eV at +1, −0.09 eV at 0 and −0.02 eV at −1. The results include those changes, while the structures, the relaxation that follows a capture and any other state's energy are the first cell's. Counting from the valence-band top, the first cell alone gave (+2/+1) at 0.72 eV; (+1/0) at 2.47 eV; (0/−1) at 4.84 eV. A still larger cell might move (+2/+1) by up to as much again, either way.", "At a charge of +1, it has 6 O at 1.99 Å, where Mg had 6 O at 2.10 Å. At a charge of 0, with three unpaired electrons and 89% of the atoms' spin on one Co, it has 6 O at 2.11 to 2.17 Å, where Mg had 6 O at 2.10 Å. At a charge of +2, with one unpaired electron and 80% of the atoms' spin on one Co, it has 6 O at 1.92 to 1.97 Å, where Mg had 6 O at 2.10 Å. At a charge of −1, with two unpaired electrons and 93% of the atoms' spin on one Co, it has 6 O at 2.22 Å, where Mg had 6 O at 2.10 Å.", "At a charge of −1 the defect can capture a hole from the valence-band top, which frees 4.91 eV. The atoms then move, by 1.1 amu^½ Å in mass-weighted distance, and give 1.27 eV to phonons, so the emission peaks at 3.64 eV. Of that relaxation, 0.53 eV is the correction for the cell's size, mostly for the ions' polarisation beyond it. The motion and its forces are only those within the cell. By the forces that set off that motion, the phonons' mean energy is 73 meV, and so the Huang–Rhys factor is 17. That makes the band 0.72 eV wide at half its height in the cold, and 0.76 eV at 300 K. The two states' parabolas cross 2.6 eV up, which is the classical barrier to capture without light. Any error in HSE06's gap passes into these energies. Stiff modes rule the phonons' mean energy, so the Huang–Rhys factor is a lower bound. This isn't the light of a transition within Co's own d or f shells, which wasn't calculated. The hole is taken from its band's edge, though by this method it first traps itself in this crystal, by 0.33 eV, which would lower the zero-phonon line by as much. In our tests in GaN, this method's emission peaks were 0.15 to 0.9 eV too low.", "O₂ is taken as no richer than at 1000 K and 1 bar, and all else is at 0 K. With the Fermi level less than 2.13 eV above the valence-band top, or less than 1.35 eV below the conduction-band bottom, its energy is below zero, so it would form until it had pushed the Fermi level back.", "At a charge of +3, where it isn't stable, the last carriers may be the band's own, which only so small a cell holds near the defect. The size correction reaches 2.2 eV in the first supercell, so the energy at a charge of +3 is less sure. The level (+2/+1) lies inside r²SCAN's own valence band, and would leave the gap if it moved with that edge to HSE06's. Only the nearest neighbours are listed, so longer bonds may be left out. HSE06 often makes so wide a gap too narrow, by a few tenths of an eV or, in the widest, by over 2 eV, so levels may lie further from one edge or both than is given, and one just inside the true gap may be missed. The edges' error also passes into the formation energies of charged states, and of those with a shallow or localised carrier.", "The functionals r²SCAN and HSE06 agree that this defect can turn positive (a donor level) or negative (an acceptor level), and that it is stable at a charge of +2, +1, 0 and −1. A level counts here however deep it is, and needn't dope the crystal. The defect has no settled list of charges in DD-RSH-CAM. Of the levels that can be compared, (+1/0) differs most: r²SCAN and HSE06 put it 37% and 25% of the way up their gaps, and differ by 12% of the gap. Levels that aren't settled in DD-RSH-CAM are left out of this comparison, and the functionals may differ more on those. These results aren't independent: each hybrid starts from r²SCAN's structures and spins and tries no other charge, and r²SCAN takes HSE06's band edges.", "Across a series of dopants on Mg's site in this crystal, r²SCAN and HSE06 mostly agree on the trend of the levels that both give as values. Among 6 dopants, 26 pairs of those levels have the same charges and lie at least 5% of the gap apart in some functional, and both put 25 of these pairs in the same order. That leaves out any level that one of them doesn't settle, on which they may agree less. On whether a dopant can turn positive, negative, both or neither anywhere in the gap, they agree for 7 of the 9 whose stable charges both give. DD-RSH-CAM has too few of those levels to be compared.", "The remaining notes are on the crystal's structure and ground state.", "Learned potentials relaxed some other structures of this formula and put them higher, and DFT didn't calculate them, so one may still be lower."]}, "run_times": {"this_property": ["Our DFT code, r²SCAN single point (2 atoms, 8×8×8 k-mesh): 4 s on 4 vCPUs (Intel Xeon).", "Our DFT code, HSE06 single point (2 atoms, 7×7×7 k-mesh): 2 s on 16 vCPUs (Intel Xeon).", "Our DFT code, r²SCAN single point with band energies (2 atoms, 10×10×10 k-mesh, bands at 4 k-points): 6 s on 4 vCPUs (Intel Xeon).", "Our DFT code, r²SCAN DFPT Γ-point phonons, permittivity and Born charges with their ground state (2 atoms, 8×8×8 k-mesh, further k-points of its own for the field's response): 7 s on 4 vCPUs (Intel Xeon).", "pydefect, finite-size charge corrections, 29 runs: 2 to 4 s each on 4 vCPUs (AMD EPYC), summing to 69 s.", "Its runs, timed or not, include those on the perfect crystal, and any on an element, but not those behind its hull of competing phases."]}}